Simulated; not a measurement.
{"stack_from_the_bottom_up": "Ir(111) | about 12 H atoms per nm² | Ir(111)", "subject": "The electrical resistance and the adhesion of a join that holds foreign atoms, such as an etch, a precursor or the air leaves, as at the floor of a via in a chip's wiring.", "series": ["Conductors on both sides of about 12 H atoms per nm² (what changes is the conductor)", "H between two crystals of Ir(111) (what changes is its amount)", "About 12 foreign atoms per nm² between two crystals of Ir(111) (what changes is their element)"], "method": {"structure": "Plane-wave PAW r²SCAN in our DFT code, at 0 K, with a smooth cutoff centred on 570 eV and no spin–orbit coupling. The slab has 95 atoms and 58 Å², with vacuum beyond it and a dipole correction. Its crystals share one plane lattice, at which each bulk was relaxed along the normal. Each lead's outer planes keep that bulk's spacing, and the upper ones move as one block. The rest was relaxed with 12 k-points in the plane and 0.2 eV of Gaussian smearing, without spin.", "search": "The learned potentials PET-MAD-XS and PET-MAD proposed forms, in 1,710 relaxations and short anneals. Those varied each crystal's translation and twin, the foreign atoms' places, and the number of each lead's atoms at its face (by whole formula units), which come from or go to its bulk. 3 of 4 independent searches ended within 0.01 J/m² of PET-MAD's lowest. r²SCAN relaxed 13 forms, and the lowest that kept both leads' crystals whole is given. The faces, their orientation and the repeat were chosen, and the foreign atoms were kept at the join and from forming a gas's molecules, so their loss wasn't tried.", "resistance": "Landauer transmission at zero bias between two semi-infinite perfect crystals, from plane-wave PAW DFT in our DFT code, in r²SCAN, PBEsol, LAK (the meta-GGA of Lebeda, Aschebrock and Kümmel) and PBEsol+SOC (with spin–orbit coupling), all on one structure. The junction's potential comes from a slab of 185 atoms, with about 15 Å or more of each crystal, k-points that span 38 Å or more, a Gaussian smearing of 0.1 eV and no search for lower electronic states. Each crystal's potential comes from a bulk run of its own. The plane waves fade out smoothly around 570 eV in r²SCAN, 480 eV in PBEsol, 570 eV in LAK and 480 eV in PBEsol+SOC. The conductance per area, G, is averaged over the electrons' energies at 300 K, with the atoms at rest, and is summed over 100 inequivalent k-points in r²SCAN, on a fixed mesh of 14×14. With G₁ and G₂ the perfect crystals' ballistic conductances, the specific resistance is 1/G − (1/G₁ + 1/G₂)/2, a formula that takes the arriving electrons' directions to be randomised. 1 fΩ m² is 10⁻¹⁵ Ω m².", "adhesion": "The work of separation is the least that was found for a cut at the join, with the foreign atoms free to take any place on either face, so a fast crack may need more. The leads' atoms only relax after each such move, though that can rebuild a face. None comes from or goes to the bulk on parting, so the faces keep any vacancies of the join. The potentials relaxed 939 partings, and r²SCAN their best 6. Those came from two independent searches, whose works agreed within 0.01 J/m². They tried other places for the foreign atoms only in cuts that ran among them or within about a plane of the nearest, though then from any depth, and only relaxed the other cuts. Each half keeps the stack's plane lattice, and was shaken and relaxed by r²SCAN, with no other search for reconstructions. The energies are single points with 28 k-points and 0.15 eV of smearing, extrapolated to none, each with a search for lower electronic states, which tries other magnetic orders in r²SCAN only. PBEsol and RPBE use r²SCAN's structures, scaled evenly to their own mean volume of the two leads."}, "checks_and_errors": {"resistance": "This method missed its lab check. On sharp joins of 27 pairs of elemental metals, the main method differed from the resistances measured in cold, mostly sputtered multilayers by a factor of 1.8 on average, with 16 too high, and several off by over threefold. A magnet counted by a quarter of the sum of its two spins' resistances. Without the 4 pairs that mix most in those samples the mean factor was 1.6. Where two pairs' measurements differ by over 75%, it ordered them rightly 83% of the time. Through a layer of h-BN it was many orders of magnitude under the one measurement, whose transferred sheet may not have been in clean contact. We found no usable measurement for a conducting liner, a residue or a compound's join. As a second code, SIESTA with TBtrans repeated 88 of our smaller junctions in PBEsol, on the same structures and by the same formula. Of those, 53 had a liner or residue, and 81 were drawn at random. It gave no result on 2 more. It hadn't finished 2 more. Our DFT code's whole resistance differed from SIESTA's by a median 1.9%, and by at most 17%.", "adhesion": "Works of adhesion missed our lab check, on 12 similar pairs, nearly all with Cu. Clean cells at 0 K differed from the measurements, most of which were made hot, by 99% of their size on average (10 too high).", "our_tests_of_these_stacks": "In 12 stacks, longer leads with refined k-points moved the resistance by under 4%, but by 9% through graphene. In eight, denser k-points moved the work by under 1%. The structure is far less sure. Nearly tied forms have differed twofold in resistance. In ten such joins a repeat of 1.6 to 2 times the area, with nearly the same amount, changed the resistance by a median 11% and by up to 33%. It changed the work by a median 11% and by up to 43%, except that the weakest join's doubled. Those changes include any misses of the searches. In 12 drawn at random, a search of twice the effort from another seed ended over 0.01 J/m² lower twice and higher twice, by up to 0.09 J/m² (about 4% of a typical work). ", "limits": "A join with foreign atoms is in the lowest form that was found with the conductors' faces free to rearrange, and not as a process would leave it. Leads of one conductor are aligned or twinned, so their clean join has no ordinary grain boundary and little or no resistance, whereas two conductors' has its own. The repeat is too small for wide islands. Semilocal functionals can make an oxide or a halide conduct too well."}, "layers_in_r²SCAN": {"lower Ir": {"crystal": "fcc", "surface_cells": 9, "principal_strains_in_the_plane_percent": [0.0, 0.0], "strain_along_the_normal_percent": 0.0}, "H": {"atoms": {"H": 7}, "atoms_per_nm2": 12.1, "range_of_their_heights_A": 1.96}, "upper Ir": {"crystal": "fcc", "surface_cells": 9, "principal_strains_in_the_plane_percent": [0.0, 0.0], "strain_along_the_normal_percent": 0.0, "least_angle_between_its_closest_rows_and_those_of_the_crystal_below_deg": 0, "orientation": "the lower lead's"}, "the_conductor's_atoms_at_the_join_beyond_two_perfect_faces": -2}, "resistance": {"by_method": {"r²SCAN": {"specific_resistance_fOhm_m2": 0.287, "conductance_per_fOhm_m2": 1.228, "perfect_crystal's_ballistic_conductance_per_fOhm_m2": 1.9, "percent_of_channels_reflected": 35.2, "change_in_the_resistance_on_every_other_k_point_percent": 3.7}, "PBEsol": {"specific_resistance_fOhm_m2": 0.279, "conductance_per_fOhm_m2": 1.239, "perfect_crystal's_ballistic_conductance_per_fOhm_m2": 1.9, "percent_of_channels_reflected": 34.6, "change_in_the_resistance_on_every_other_k_point_percent": 3.6}, "LAK": {"specific_resistance_fOhm_m2": 0.3, "conductance_per_fOhm_m2": 1.194, "perfect_crystal's_ballistic_conductance_per_fOhm_m2": 1.86, "percent_of_channels_reflected": 35.8, "change_in_the_resistance_on_every_other_k_point_percent": 3.5}, "PBEsol+SOC": {"specific_resistance_fOhm_m2": 0.311, "conductance_per_fOhm_m2": 1.158, "perfect_crystal's_ballistic_conductance_per_fOhm_m2": 1.81, "percent_of_channels_reflected": 36.0, "change_in_the_resistance_on_every_other_k_point_percent": 1.8}}, "range_across_methods_as_percent_of_their_mean": 10.9, "what_it_adds_to_a_via_of_10_by_10_nm_in_r²SCAN_ohm": 2.87}, "adhesion": {"the weakest cut": {"work_of_separation_J_m2": {"r²SCAN": 3.65, "PBEsol": 3.92, "RPBE": 2.83}, "H_atoms_on_each_half": {"lower": 6, "upper": 1}, "outer_layers_of_each_relaxed_half_ending_at_its_face": {"lower": "9 Ir / 7 Ir / 6 H", "upper": "9 Ir / 9 Ir / 1 H"}, "work_functions_of_the_parted_faces_in_r²SCAN_eV": {"lower half": 5.44, "upper half": 5.48}}}, "other_low_forms": [{"r²SCAN_energy_over_the_given_form_J_m2": 0.007, "r²SCAN_specific_resistance_fOhm_m2": 0.288}, {"r²SCAN_energy_over_the_given_form_J_m2": 0.007, "r²SCAN_specific_resistance_fOhm_m2": 0.287}], "with_copper_for_comparison": {"Cu(111) | about 12 H atoms per nm² | Cu(111)": {"specific_resistance_fOhm_m2": {"r²SCAN": 0.268, "PBEsol": 0.244, "LAK": 0.289}, "work_of_separation_J_m2": {"r²SCAN": 1.81, "PBEsol": 2.08, "RPBE": 1.16}}}, "bonds_and_charges_in_r²SCAN": {"H": {"its_atoms": {"H": {"atoms": 7, "mean_bader_charge_e": -0.1}}, "their_neighbours": {"H-H": {"shortest_A": 1.9}, "H-Ir": {"shortest_A": 1.69, "within_2.06_A": {"for_each_atom": 2.7, "mean_A": 1.8}}}, "the_leads'_atoms_within_its_range_of_heights": {"Ir": {"atoms": 7, "mean_bader_charge_e": 0.06}}, "the_leads'_atoms_that_it_touches_beyond_that_range": {"Ir": {"atoms": 8, "mean_bader_charge_e": 0.03}}}, "the leads' deeper relaxed planes": {"lower Ir": {"Ir": {"atoms": 18, "mean_bader_charge_e": 0.0}}, "upper Ir": {"Ir": {"atoms": 13, "mean_bader_charge_e": 0.0}}}, "net_bader_charge_e_per_nm2": {"H": -1.2}}, "notes": ["From the bottom up, the repeat's layers of atoms around the H are 9 Ir / 9 Ir / 7 Ir + 6 H (over 1.1 Å) / 1 H / 9 Ir / 9 Ir, with 2.2, 2.2, 1.4, 0.8 and 2.2 Å between their mean heights. The plane there that the fewest bonds between the leads' atoms cross has 78% as many as in the lower crystal, counting a bond as fading from 2.8 to 3.13 Å.", "r²SCAN found moments of up to 0.2 μB in the lower half, counting the slab's far faces. The other methods' single points lost them, so those moments may be an artefact of r²SCAN."], "structure": {"about": "The relaxed slab. Its first 18 atoms and its next 18 are perfect crystal, which the lower and the upper lead continue.", "cell_A": [[8.1564, 0.0, 0.0], [-4.0782, 7.0637, 0.0], [0.0, 0.0, 34.0]], "atoms_A": [["Ir", 2.719, 3.139, 8.72], ["Ir", 1.359, 5.494, 8.72], ["Ir", 4.078, 0.785, 8.72], ["Ir", 5.438, 3.139, 8.72], ["Ir", 4.078, 5.494, 8.72], ["Ir", 6.797, 0.785, 8.72], ["Ir", 0.0, 3.139, 8.72], ["Ir", -1.359, 5.494, 8.72], ["Ir", 1.359, 0.785, 8.72], ["Ir", 1.359, 3.924, 6.5], ["Ir", 0.0, 6.279, 6.5], ["Ir", 2.719, 1.57, 6.5], ["Ir", 4.078, 3.924, 6.5], ["Ir", 2.719, 6.279, 6.5], ["Ir", 5.438, 1.57, 6.5], ["Ir", -1.359, 3.924, 6.5], ["Ir", -2.719, 6.279, 6.5], ["Ir", 0.0, 1.57, 6.5], ["Ir", -1.357, 2.341, 24.275], ["Ir", -2.716, 4.696, 24.275], ["Ir", -4.075, 7.05, 24.275], ["Ir", 1.362, 2.341, 24.275], ["Ir", 0.003, 4.696, 24.275], ["Ir", -1.357, 7.05, 24.275], ["Ir", 4.081, 2.341, 24.275], ["Ir", 2.722, 4.696, 24.275], ["Ir", 1.362, 7.05, 24.275], ["Ir", 0.003, 1.556, 26.495], ["Ir", -1.357, 3.911, 26.495], ["Ir", -2.716, 6.265, 26.495], ["Ir", 2.722, 1.556, 26.495], ["Ir", 1.362, 3.911, 26.495], ["Ir", 0.003, 6.265, 26.495], ["Ir", 5.44, 1.556, 26.495], ["Ir", 4.081, 3.911, 26.495], ["Ir", 2.722, 6.265, 26.495], ["Ir", 6.798, 0.775, 15.388], ["Ir", 5.436, 3.16, 15.373], ["Ir", 4.089, 5.488, 15.316], ["Ir", 1.374, 0.764, 15.385], ["Ir", -0.007, 3.14, 15.385], ["Ir", -1.362, 5.493, 15.372], ["Ir", 4.079, 0.786, 15.384], ["Ir", 2.735, 3.154, 15.342], ["Ir", 1.363, 5.49, 15.337], ["Ir", 5.438, 1.572, 13.155], ["Ir", 4.081, 3.924, 13.154], ["Ir", 2.713, 6.283, 13.139], ["Ir", -0.002, 1.567, 13.159], ["Ir", -1.36, 3.927, 13.15], ["Ir", -2.715, 6.279, 13.134], ["Ir", 2.721, 1.563, 13.139], ["Ir", 1.354, 3.925, 13.156], ["Ir", -0.009, 6.279, 13.135], ["Ir", 4.077, 2.359, 10.91], ["Ir", 2.718, 4.709, 10.915], ["Ir", 5.436, 0.006, 10.946], ["Ir", -1.358, 2.356, 10.915], ["Ir", -2.719, 4.707, 10.917], ["Ir", -0.003, 0.001, 10.911], ["Ir", 1.357, 2.356, 10.92], ["Ir", 0.0, 4.704, 10.911], ["Ir", 2.717, 0.005, 10.934], ["Ir", 4.116, 2.365, 17.599], ["Ir", 4.055, 7.033, 17.588], ["Ir", 6.78, 2.341, 17.58], ["Ir", -0.012, 4.7, 17.599], ["Ir", -1.331, 7.043, 17.575], ["Ir", 1.33, 2.352, 17.623], ["Ir", 4.115, 3.898, 19.888], ["Ir", 2.722, 6.303, 19.842], ["Ir", 5.436, 1.562, 19.83], ["Ir", -1.361, 3.917, 19.879], ["Ir", -2.718, 6.256, 19.87], ["Ir", 0.011, 1.551, 19.828], ["Ir", 1.323, 3.885, 19.844], ["Ir", 0.001, 6.269, 19.825], ["Ir", 2.71, 1.567, 19.822], ["Ir", 5.448, 3.122, 22.092], ["Ir", 4.08, 5.48, 22.066], ["Ir", 6.799, 0.775, 22.085], ["Ir", 0.005, 3.121, 22.099], ["Ir", -1.353, 5.482, 22.071], ["Ir", 1.363, 0.78, 22.085], ["Ir", 2.715, 3.123, 22.088], ["Ir", 1.364, 5.481, 22.071], ["Ir", 4.083, 0.771, 22.065], ["H", 3.891, 5.421, 17.057], ["H", 2.699, 4.708, 19.016], ["H", 2.697, 3.42, 17.159], ["H", 1.627, 5.355, 17.152], ["H", -1.63, 4.055, 18.033], ["H", -2.689, 5.973, 18.057], ["H", 4.393, 3.94, 18.136], ["Ir", 5.456, -0.001, 17.624]]}, "run_times": ["r²SCAN relaxation of a bulk crystal, in our DFT code (1 atoms): 6 s on 8 vCPUs (AMD EPYC).", "r²SCAN relaxation of the bulk crystals on their common plane lattice, in our DFT code (1 atoms): 10 s on 8 vCPUs (AMD EPYC).", "search for the stack's forms with the learned potentials PET-MAD-XS and PET-MAD, 4 runs (95 atoms): 1,672 to 3,627 s each on 16 vCPUs (Intel Xeon).", "r²SCAN relaxation of the stack, in our DFT code, 13 runs (94 to 95 atoms): 230 to 1,092 s each on 16 vCPUs (AMD EPYC, Intel Xeon).", "r²SCAN single point of a strained bulk crystal, in our DFT code (1 atoms): 11 s on 8 vCPUs (AMD EPYC).", "r²SCAN single point, in our DFT code, in which at least one calculation stopped for want of memory, 3 runs: 1,092 to 2,174 s each on 16 vCPUs (AMD EPYC 9755, Intel Xeon).", "r²SCAN single point, in our DFT code, 3 runs (95 atoms): 62 to 77 s each on one H100.", "search for the weakest cut with the learned potentials PET-MAD-XS and PET-MAD, 2 runs (95 atoms): 194 to 255 s each on 16 vCPUs (Intel Xeon).", "r²SCAN relaxation of one of the parted halves, in our DFT code, 12 runs (37 to 58 atoms): 103 to 625 s each on 16 vCPUs (AMD EPYC, Intel Xeon).", "r²SCAN single point, in our DFT code, 2 runs (37 to 58 atoms): 1,121 to 3,656 s each on 16 vCPUs (AMD EPYC 9755, Intel Xeon 6975P-C).", "PBEsol relaxation of a bulk crystal, in our DFT code (1 atoms): 5 s on 8 vCPUs (AMD EPYC).", "PBEsol single point, in our DFT code, 3 runs (37 to 95 atoms): 385 to 2,205 s each on 16 vCPUs (AMD EPYC, Intel Xeon).", "RPBE relaxation of a bulk crystal, in our DFT code (1 atoms): 5 s on 8 vCPUs (AMD EPYC).", "RPBE single point, in our DFT code, 3 runs (37 to 95 atoms): 317 to 1,168 s each on 16 vCPUs (AMD EPYC, AMD EPYC 9755, Intel Xeon).", "r²SCAN transmission in our DFT code, 3 runs (185 atoms): 106 to 113 s each on one H100.", "PBEsol transmission in our DFT code (185 atoms): 81 s on one H100.", "LAK transmission in our DFT code (185 atoms): 116 s on one H100.", "PBEsol+SOC transmission in our DFT code (185 atoms): 435 s on one H100."]}